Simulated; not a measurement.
{"material": "amorphous B₅₁Si₄₉ oxide", "family": "silicate glasses and oxynitrides", "design": {"base": "Si", "second": "B", "second_percent": 51, "third": null, "third_percent": 0, "fourth": null, "fourth_percent": 0, "nitrogen": 0}, "nominal_atomic_percent": {"B": 18.58, "O": 63.57, "Si": 17.85}, "method": "One cell of this glass, which learned potentials quenched from the melt and DFT then relaxed. One cell's values scatter about the glass's. Springs kept the hot anions from pairing. So fast a quench leaves more disorder than a real glass has, and the composition may really crystallise or unmix. VASP then calculated the cells in r²SCAN+rVV10 at one k-point, without spin. A cell counts as relaxed if no force is over 0.15 eV/Å. A learned potential proposes how the ions follow a strain or a field, and directions in which it slides are pinned. That can leave one cell's modulus a fifth too high. The moduli are Voigt's averages, an upper bound. Neighbours are counted within 1.32 times the cation's usual distance to its three nearest anions, and their means are over the cations. The mean bond length averages each kind of bond's median. The formation energy is from the elements' crystals and molecules, whose runs had their own cutoff and k-meshes, with no correction. The electrons' responses are plain r²SCAN's. The spectrum is of independent electrons on a finer mesh, with the empty bands raised by HSE06's shift. Tauc's line is fitted where α is 30,000 to 200,000 per cm, and no gap is given where it ends well below the cells' lowest transitions. The index is at 633 nm, from ε∞ in a finite field, with that spectrum's dispersion.", "check_against_measurements": {"summary": "Against measurements on dense films and bulk glasses of oxides and oxynitrides, this method's mean error, and its root-mean-square error in a change, were: density 1% low and 5% (45 cases); Young's modulus 18% low and 21% (29 cases); index 1% high and 3% (34 cases); dielectric constant κ 3% low and 37% (76 cases); Tauc gap 13% low and 23% (31 cases, and 1 with no value). Over amorphous materials of all sorts, they were 1% high and 2% for 50 bond lengths, and 1% high and 13% for 53 coordination numbers. No formation energy or thermal conductivity was compared.", "properties": {"density": {"bar": "met", "least_change_taken_as_resolved": "12%"}, "Young's modulus": {"bar": "missed, with an error in a change of 21% (23% among films), against a bar of 11% and 64% for predicting no change", "least_change_taken_as_resolved": "26%"}, "refractive index": {"bar": "missed, with an error in a change of 4.1% among films, against a bar of 3.5% and 19% for predicting no change", "least_change_taken_as_resolved": "7%"}, "dielectric constant κ": {"bar": "missed, with an error in a change of 37% (45% among films), against a bar of 15% and 90% for predicting no change", "least_change_taken_as_resolved": "57%"}, "Tauc gap": {"bar": "missed, with an error in a change of 23%, against a bar of 9% and 39% for predicting no change", "least_change_taken_as_resolved": "26%"}, "mean bond length": {"bar": "missed, with an error in a change of 2.7% among films, against a bar of 2% and 22% for predicting no change", "least_change_taken_as_resolved": "4%"}, "mean coordination number": {"bar": "missed, with an error in a change of 13% (15% among films), against a bar of 10% and 69% for predicting no change", "least_change_taken_as_resolved": "17%"}}}, "atoms_in_the_cell": {"B": 18, "O": 61, "Si": 17}, "density_g_per_cm3": 2.087, "youngs_modulus_gpa": 41.227, "mean_coordination": 3.486, "mean_bond_length_angstrom": 1.508, "formation_energy_ev_per_atom": -2.741, "static_dielectric_constant": 3.709, "refractive_index": 1.473, "tauc_gap_ev": 8.263, "bulk_modulus_gpa": 26.795, "shear_modulus_gpa": 16.576, "electronic_dielectric_constant": 2.147, "hse06_gap_between_levels_at_gamma_ev": 5.584, "failures": [], "structure_from_the_learned_potential": {"cubic_cell_side_angstrom": 10.968, "positions_angstrom": {"B": [[6.955, 1.596, 9.592], [4.32, 2.336, 4.978], [5.36, 8.727, 3.91], [10.059, 10.347, 0.711], [7.003, 8.989, 10.354], [6.15, 10.601, 2.61], [1.321, 7.029, 6.032], [9.293, 0.58, 2.523], [9.438, 10.252, 6.654], [10.392, 0.866, 9.821], [10.501, 1.48, 4.499], [6.492, 4.52, 8.152], [10.036, 5.948, 6.353], [6.043, 6.521, 3.197], [2.679, 7.623, 8.092], [8.266, 6.16, 7.893], [0.532, 10.624, 5.389], [8.901, 10.004, 8.846]], "O": [[9.946, 10.896, 8.936], [7.247, 6.862, 2.697], [9.933, 2.7, 4.498], [4.167, 0.972, 4.869], [6.252, 0.664, 6.363], [7.682, 4.049, 3.917], [8.642, 6.095, 9.213], [10.786, 2.082, 9.373], [7.558, 5.472, 0.551], [10.624, 9.839, 6.125], [8.097, 9.697, 9.897], [2.965, 5.371, 4.151], [3.3, 3.886, 1.883], [6.373, 2.952, 1.819], [5.385, 3.921, 7.661], [5.314, 7.36, 3.957], [2.315, 7.605, 6.784], [9.489, 3.982, 10.619], [0.613, 4.576, 9.174], [1.176, 7.412, 4.746], [6.486, 0.302, 3.766], [6.346, 0.253, 1.419], [8.862, 0.451, 6.221], [9.524, 7.009, 1.335], [5.63, 9.336, 2.695], [0.399, 6.155, 6.539], [7.906, 2.84, 6.214], [7.212, 8.074, 0.374], [2.126, 6.784, 9.028], [3.368, 2.084, 0.019], [7.643, 1.44, 8.419], [5.758, 9.23, 9.867], [5.175, 9.456, 5.053], [0.028, 8.61, 2.841], [7.698, 1.75, 10.738], [7.059, 4.062, 9.332], [8.494, 1.644, 2.282], [3.635, 8.515, 8.491], [8.743, 9.496, 7.589], [10.22, 0.566, 3.502], [1.472, 10.036, 4.615], [3.676, 6.445, 1.657], [2.977, 4.635, 10.328], [5.269, 2.96, 4.217], [5.62, 1.494, 9.696], [3.623, 3.017, 5.896], [1.033, 3.3, 0.474], [1.248, 7.248, 0.964], [9.132, 6.735, 7.026], [10.464, 0.578, 0.181], [0.428, 1.035, 5.424], [9.526, 4.928, 5.605], [10.603, 9.181, 0.293], [7.094, 5.558, 7.471], [5.495, 5.206, 2.965], [2.848, 4.655, 7.722], [3.631, 10.793, 9.703], [3.471, 8.612, 0.205], [9.185, 10.398, 1.76], [3.5, 2.161, 8.365], [2.631, 8.601, 2.749]], "Si": [[7.2, 1.653, 1.304], [6.265, 3.717, 3.235], [2.666, 3.475, 0.459], [7.918, 6.901, 1.219], [4.127, 9.258, 9.843], [7.648, 1.355, 6.814], [8.764, 3.633, 5.068], [1.361, 8.661, 3.771], [2.112, 5.178, 9.058], [3.572, 5.238, 2.761], [5.502, 0.083, 5.059], [2.767, 7.74, 1.36], [10.819, 7.974, 1.367], [4.018, 1.383, 9.684], [8.212, 4.858, 10.182], [10.967, 3.476, 10.191], [3.849, 3.438, 7.422]]}}, "structure_relaxed_by_dft": {"cubic_cell_side_angstrom": 10.946, "positions_angstrom": {"B": [[6.945, 1.602, 9.562], [4.294, 2.333, 4.946], [5.322, 8.704, 3.912], [10.039, 10.312, 0.705], [6.999, 8.98, 10.353], [6.117, 10.57, 2.599], [1.342, 7.006, 6.007], [9.27, 0.559, 2.525], [9.41, 10.211, 6.63], [10.383, 0.867, 9.802], [10.482, 1.477, 4.491], [6.469, 4.506, 8.132], [10.023, 5.942, 6.341], [6.031, 6.507, 3.204], [2.692, 7.614, 8.064], [8.247, 6.15, 7.874], [0.541, 10.607, 5.384], [8.891, 9.983, 8.835]], "O": [[9.929, 10.887, 8.909], [7.237, 6.845, 2.711], [9.909, 2.695, 4.474], [4.131, 0.968, 4.826], [6.208, 0.689, 6.344], [7.665, 4.053, 3.903], [8.621, 6.078, 9.197], [10.783, 2.088, 9.36], [7.528, 5.461, 0.558], [10.605, 9.813, 6.107], [8.09, 9.686, 9.891], [2.959, 5.373, 4.153], [3.307, 3.879, 1.893], [6.355, 2.952, 1.798], [5.365, 3.903, 7.644], [5.299, 7.336, 3.97], [2.347, 7.578, 6.751], [9.461, 3.971, 10.614], [0.602, 4.592, 9.178], [1.175, 7.402, 4.726], [6.462, 0.294, 3.757], [6.318, 0.249, 1.407], [8.813, 0.422, 6.188], [9.513, 6.98, 1.345], [5.587, 9.309, 2.689], [0.409, 6.151, 6.526], [7.891, 2.833, 6.191], [7.207, 8.065, 0.397], [2.128, 6.784, 9.007], [3.361, 2.086, 0.024], [7.633, 1.438, 8.39], [5.755, 9.214, 9.858], [5.14, 9.439, 5.054], [0.05, 8.616, 2.819], [7.687, 1.743, 10.712], [7.035, 4.048, 9.317], [8.468, 1.624, 2.282], [3.647, 8.503, 8.471], [8.725, 9.464, 7.583], [10.201, 0.55, 3.501], [1.489, 10.028, 4.607], [3.692, 6.431, 1.655], [2.97, 4.635, 10.313], [5.258, 2.946, 4.193], [5.608, 1.508, 9.663], [3.615, 3.011, 5.878], [1.031, 3.311, 0.492], [1.262, 7.218, 0.968], [9.117, 6.732, 7.011], [10.45, 0.57, 0.184], [0.424, 1.04, 5.428], [9.515, 4.913, 5.606], [10.582, 9.144, 0.278], [7.074, 5.545, 7.452], [5.479, 5.196, 2.958], [2.83, 4.649, 7.708], [3.627, 10.776, 9.694], [3.47, 8.599, 0.203], [9.16, 10.359, 1.752], [3.474, 2.159, 8.346], [2.649, 8.585, 2.745]], "Si": [[7.182, 1.646, 1.295], [6.251, 3.71, 3.22], [2.666, 3.477, 0.473], [7.905, 6.885, 1.232], [4.13, 9.245, 9.823], [7.623, 1.351, 6.787], [8.75, 3.631, 5.05], [1.375, 8.653, 3.762], [2.103, 5.18, 9.044], [3.579, 5.233, 2.772], [5.466, 0.088, 5.046], [2.78, 7.722, 1.359], [10.808, 7.946, 1.361], [4.01, 1.389, 9.663], [8.187, 4.844, 10.171], [10.943, 3.479, 10.186], [3.829, 3.433, 7.401]]}}, "run_times": ["melt and quench on the learned potential PET-MAD-S 1.6, 4 runs (96 to 99 atoms): 2,762 to 7,239 s each on 4 vCPUs (AMD EPYC, Intel Xeon).", "r²SCAN+rVV10 relaxation in VASP, 6 runs (96 to 99 atoms): 286 to 667 s each on 16 vCPUs (AMD EPYC, Intel Xeon).", "r²SCAN response to a field in VASP, 4 runs (96 to 99 atoms): 556 to 1,028 s each on 16 vCPUs (AMD EPYC, Intel Xeon).", "r²SCAN response to a field in VASP (again, by damped steps, as the Born charges had missed their sum rule), 3 runs (96 to 99 atoms): 1,152 to 1,922 s each on 16 vCPUs (AMD EPYC, Intel Xeon).", "r²SCAN+rVV10 force constants in VASP, 4 runs (96 to 99 atoms): 393 to 665 s each on 16 vCPUs (AMD EPYC, Intel Xeon).", "r²SCAN+rVV10 elastic constants in VASP, 6 runs (96 to 99 atoms): 598 to 1,175 s each on 16 vCPUs (AMD EPYC, Intel Xeon).", "HSE06 levels in VASP, 4 runs (96 to 99 atoms): 86 to 144 s each on 16 vCPUs (AMD EPYC, Intel Xeon).", "r²SCAN optical spectrum in VASP, 4 runs (96 to 99 atoms): 297 to 618 s each on 16 vCPUs (AMD EPYC, Intel Xeon).", "melt and quench on the learned potential PET-MAD-S 1.6 (with VASP's single points, to correct its pressure), 2 runs (96 atoms): 6,354 to 6,409 s each on 4 vCPUs (AMD EPYC)."]}